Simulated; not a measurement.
{"formula": "MnTe2", "space_group": "R-3m", "property": "Bader charges", "method": {"name": "r²SCAN+rVV10, with Bader's analysis of the density", "program": "our DFT code", "known_error": "In our tests on over 100 crystals, our DFT code's and VASP's mean charges of an element differed by 0.01 e in the median, and by about 0.3 e at most, in perchlorates, where our DFT code's match a calculation with all the electrons."}, "notes": ["A Bader charge is not an oxidation state: in a salt it's usually smaller, and in an alloy it also counts how the atoms share the space.", "Our own script averages the atoms' charges, and gives any maximum of the density on a bond between two like atoms of a non-metal or metalloid to those atoms.", "Electrons between the atoms, as in an electride, count as an atom's unless the density has a maximum there.", "The values leave out spin–orbit coupling.", "The remaining notes are on the crystal's structure and ground state.", "r²SCAN+rVV10 can give a metal moments that are too large, or that the real one lacks, and can choose the wrong order.", "r²SCAN's large moments on Mn made several metals' volumes over 5% too large in our tests."], "caution": "The crystal's structure or ground state is in some doubt; see the notes after the results.", "structure": {"cell": {"a": 3.852, "c": 18.844}, "sites": [["Mn", "3a", 0, 0, 0], ["Te", "6c", 0, 0, 0.2516]], "relaxed_in": "r²SCAN+rVV10", "starting_structure": "a calculated one from the Open Quantum Materials Database"}, "values": {"mean_charges_e": {"Mn": 0.85, "Te": -0.43}, "mean_basin_volumes_Å3": {"Mn": 12.2, "Te": 34.3}}, "ground_state": {"method": "r²SCAN+rVV10", "program": "our DFT code", "energy_above_hull_meV_per_atom": 12, "magnetic_order": "ferromagnetic"}, "notes_on_the_results": {"notes": ["The remaining notes are on the crystal's structure and ground state.", "The crystal's relaxation began in space group C2/m with 3 atoms in the primitive cell, and ended within 0.03 Å of the higher symmetry of space group R-3m.", "The crystal lies 12 meV per atom above another structure of this formula, one built by analogy with a form of VTe₂, in space group P-3m1.", "Another structure of this formula, a measured one (COD 1011352) in space group Pa-3, lies 7 meV per atom below the crystal."]}, "run_times": {"this_property": ["Our DFT code, r²SCAN+rVV10 single point with Bader charges (3 atoms, 2,890 k-points, spin-polarised): 51 s on 16 vCPUs (Intel Xeon)."]}}